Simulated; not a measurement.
{"material": "amorphous Pr₀.₉Sc₀.₁O₁.₅ on GaN", "family": "amorphous insulators on GaN and silicon carbide", "design": {"channel": "GaN", "host": "Pr", "guest": "Sc", "share": 0.1, "nitrogen": 0}, "what": "one cell of amorphous Pr₀.₉Sc₀.₁O₁.₅", "formula": "Pr34Sc4O57", "method": "Quenched from the melt with the learned potential PET-MAD, which also gave the vibrations, and relaxed with its cell in r²SCAN (our DFT code). The gap with vibrations is from one snapshot, so its difference from the gap at rest is noisy. A gap is at Γ. It passes over one filled level for every 20 anions, and up to as many empty ones that are spread over fewer than ten atoms. The optical permittivity is from r²SCAN in VASP.", "check_against_measurements": {"summary": "Barriers for holes were compared with 18 photoemission values from three groups, mostly of simple oxides on GaN. A change of insulator within one group's values was 0.63 eV off, against 1.03 eV for predicting no change, but among the metal oxides alone it was hardly better than predicting no change. Barriers for electrons failed the same check (1.6 eV off, no better than no change), and oxynitrides, the interface's own dipole and the other properties are unchecked.", "properties": {"barrier for holes": {"bar": "missed, with an error in a change of 0.63 eV, where 0.5 was allowed and predicting no change gives 1.03", "least_change_taken_as_resolved": "0.65 eV"}}, "failed": {"barrier for electrons": "an error in a change of 1.63 eV, against a bar of 0.50 and 1.60 for predicting no change"}}, "known_limit": "Against 12 measured cases on GaN and SiC, ten of this method's conduction edges were within about 0.8 eV, as often high as low. MgO's was about 3 eV too low, and that of an oxide of Al and Ti 1.5 eV too high. So a change in the barrier for electrons between insulators was no better than predicting none. Where our DFT code holds a lanthanide's 4f shell in the core, it uses pslibrary's PAW files with an added f projector. That projector was set by agreement with VASP, so a repeat in VASP isn't wholly independent.", "caveats": ["The learned potential treated Pr as La. DFT has Pr with its 4f shell in the core, so the edges leave out any 4f levels.", "By our own rule, a cell is partly crystallised if its cations' strongest Bragg peak is over half a perfect crystal's. Glassy ones have 0.15 to 0.4 of it, and some lie between.", "The hybrid's gaps of these glasses can miss those of real films by about 2 eV either way. Silica's is 9.9 eV against a measured 8.9 (Afanas'ev and Stesmans, 2000), and MgO's barriers on GaN are 2.3 eV for holes and 0.1 for electrons, against a measured 1.2 and 2.8 (Supardan and colleagues, 2019)."], "quench_ps": 13.8, "partly_crystallised": false, "density_g_cm3": 5.939, "optical_permittivity_zz": 4.015, "gap_ev": {"r2scan": 3.732, "hse06": 4.648, "dielectric_dependent_pbe0": 5.374, "dielectric_dependent_pbe0_with_vibrations": 5.128}, "cations": {"Pr": {"anions_around": 6.353, "median_bond_angstrom": 2.428}, "Sc": {"anions_around": 5.5, "median_bond_angstrom": 2.08}}, "largest_force_left_ev_angstrom": 0.054, "structure_from_learned_potential": {"lattice_angstrom": [[11.904, 0.0, 0.0], [0.0, 11.904, 0.0], [0.0, 0.0, 11.904]], "sites_fractional": [["O", 0.5048, 0.4497, 0.6765], ["Pr", 0.741, 0.3634, 0.9942], ["Sc", 0.4448, 0.0774, 0.6592], ["O", 0.1262, 0.2782, 0.1216], ["Pr", 0.2644, 0.8095, 0.4674], ["Sc", 0.6206, 0.8131, 0.9765], ["O", 0.2661, 0.187, 0.3445], ["O", 0.0982, 0.172, 0.5587], ["Pr", 0.1102, 0.0645, 0.3701], ["O", 0.5533, 0.4397, 0.9175], ["Pr", 0.264, 0.5371, 0.2859], ["Pr", 0.5574, 0.6137, 0.2435], ["Pr", 0.1173, 0.7881, 0.1906], ["O", 0.3057, 0.6265, 0.8488], ["O", 0.6662, 0.1919, 0.9421], ["Pr", 0.6242, 0.3474, 0.2611], ["O", 0.1257, 0.6733, 0.3637], ["Pr", 0.4708, 0.5779, 0.535], ["Pr", 0.9253, 0.5539, 0.7162], ["O", 0.4855, 0.927, 0.9862], ["O", 0.4258, 0.4522, 0.1941], ["O", 0.0504, 0.4517, 0.5895], ["O", 0.7768, 0.263, 0.1673], ["O", 0.7848, 0.9113, 0.4179], ["Pr", 0.9303, 0.8291, 0.5311], ["O", 0.7319, 0.2991, 0.4231], ["Pr", 0.8915, 0.9487, 0.0955], ["Pr", 0.6004, 0.0813, 0.0786], ["Pr", 0.1464, 0.7381, 0.8956], ["O", 0.031, 0.9554, 0.2235], ["O", 0.6577, 0.7078, 0.3824], ["Sc", 0.7041, 0.8432, 0.278], ["O", 0.5753, 0.4792, 0.4021], ["Pr", 0.2434, 0.3075, 0.5137], ["Pr", 0.6168, 0.2998, 0.5812], ["O", 0.3299, 0.6989, 0.6145], ["Pr", 0.4338, 0.0799, 0.3915], ["O", 0.9411, 0.4512, 0.0792], ["O", 0.1299, 0.4124, 0.3474], ["Pr", 0.8463, 0.6274, 0.0603], ["O", 0.9962, 0.7433, 0.7243], ["O", 0.605, 0.0786, 0.513], ["O", 0.3141, 0.3712, 0.9788], ["O", 0.9205, 0.6395, 0.5174], ["Pr", 0.4111, 0.8702, 0.1884], ["Pr", 0.9252, 0.2808, 0.5389], ["O", 0.544, 0.9218, 0.3265], ["O", 0.7387, 0.9984, 0.1969], ["O", 0.8363, 0.7817, 0.1881], ["O", 0.7951, 0.902, 0.6589], ["O", 0.5731, 0.7053, 0.6487], ["Pr", 0.7619, 0.5445, 0.4502], ["O", 0.732, 0.9527, 0.9526], ["Pr", 0.1176, 0.434, 0.9917], ["Pr", 0.4178, 0.315, 0.8109], ["O", 0.1036, 0.9216, 0.5198], ["O", 0.0195, 0.9919, 0.8318], ["O", 0.523, 0.6923, 0.906], ["O", 0.6928, 0.5099, 0.1417], ["O", 0.596, 0.7772, 0.1405], ["O", 0.7901, 0.211, 0.6532], ["O", 0.552, 0.1926, 0.7335], ["O", 0.3845, 0.0962, 0.1066], ["Pr", 0.221, 0.5408, 0.6878], ["Pr", 0.8786, 0.8561, 0.8275], ["O", 0.5581, 0.1715, 0.2623], ["Pr", 0.6251, 0.8801, 0.5447], ["Pr", 0.9639, 0.3245, 0.232], ["Pr", 0.4048, 0.5463, 0.9972], ["O", 0.3233, 0.1094, 0.7781], ["Pr", 0.3108, 0.265, 0.1627], ["O", 0.7537, 0.7206, 0.9138], ["O", 0.3824, 0.701, 0.304], ["O", 0.9926, 0.7796, 0.017], ["Pr", 0.1469, 0.025, 0.6949], ["O", 0.4157, 0.2119, 0.5437], ["O", 0.9394, 0.1706, 0.372], ["Pr", 0.7451, 0.1046, 0.366], ["O", 0.2497, 0.8787, 0.8053], ["O", 0.7531, 0.4779, 0.6272], ["O", 0.2623, 0.9229, 0.3087], ["Sc", 0.0418, 0.5329, 0.4385], ["O", 0.2467, 0.8446, 0.0566], ["O", 0.8107, 0.4976, 0.8734], ["Pr", 0.4242, 0.7897, 0.7618], ["O", 0.1988, 0.5853, 0.0927], ["O", 0.2969, 0.4995, 0.4894], ["Pr", 0.3081, 0.0058, 0.9505], ["O", 0.2653, 0.3635, 0.7089], ["O", 0.5489, 0.9543, 0.7214], ["Pr", 0.6403, 0.5675, 0.7915], ["O", 0.9108, 0.4485, 0.3789], ["O", 0.3718, 0.9589, 0.5526], ["Pr", 0.7025, 0.0828, 0.7763], ["O", 0.0796, 0.5474, 0.8364]]}, "structure_after_r2scan": {"lattice_angstrom": [[12.013, -0.718, 0.111], [-0.718, 11.859, 0.343], [0.111, 0.343, 11.599]], "sites_fractional": [["O", 0.5031, 0.4426, 0.6823], ["Pr", 0.7134, 0.3724, 0.0049], ["Sc", 0.4799, 0.0809, 0.6357], ["O", 0.136, 0.3285, 0.1778], ["Pr", 0.2476, 0.8141, 0.4905], ["Sc", 0.6275, 0.8156, 0.9808], ["O", 0.2728, 0.1711, 0.3432], ["O", 0.1153, 0.1719, 0.5609], ["Pr", 0.0988, 0.0809, 0.372], ["O", 0.5326, 0.444, 0.9387], ["Pr", 0.2339, 0.4844, 0.2845], ["Pr", 0.5441, 0.5869, 0.2407], ["Pr", 0.1457, 0.7751, 0.1877], ["O", 0.2893, 0.6286, 0.8436], ["O", 0.696, 0.1961, 0.9427], ["Pr", 0.5856, 0.3209, 0.2921], ["O", 0.1591, 0.6647, 0.3676], ["Pr", 0.4751, 0.5694, 0.5366], ["Pr", 0.9102, 0.5642, 0.7138], ["O", 0.5148, 0.9396, 0.0186], ["O", 0.4135, 0.4166, 0.2056], ["O", 0.0317, 0.4803, 0.5969], ["O", 0.7327, 0.2337, 0.2114], ["O", 0.782, 0.9057, 0.4291], ["Pr", 0.9223, 0.8437, 0.5468], ["O", 0.7709, 0.3479, 0.4201], ["Pr", 0.9261, 0.9343, 0.1056], ["Pr", 0.6455, 0.0786, 0.1001], ["Pr", 0.1363, 0.7308, 0.8911], ["O", 0.0626, 0.9429, 0.233], ["O", 0.6208, 0.7055, 0.3936], ["Sc", 0.7052, 0.8423, 0.2804], ["O", 0.5741, 0.4678, 0.414], ["Pr", 0.3017, 0.2715, 0.5333], ["Pr", 0.6516, 0.3312, 0.596], ["O", 0.3209, 0.673, 0.5964], ["Pr", 0.4247, 0.0549, 0.3622], ["O", 0.9059, 0.4274, 0.0708], ["O", 0.0596, 0.4106, 0.3879], ["Pr", 0.8512, 0.6207, 0.0928], ["O", 0.9838, 0.757, 0.7316], ["O", 0.6424, 0.0738, 0.553], ["O", 0.2839, 0.3859, 0.9712], ["O", 0.9192, 0.661, 0.5093], ["Pr", 0.4273, 0.839, 0.1765], ["Pr", 0.9719, 0.2888, 0.5519], ["O", 0.5712, 0.9512, 0.3006], ["O", 0.7848, 0.0001, 0.2064], ["O", 0.8304, 0.7715, 0.21], ["O", 0.7897, 0.9067, 0.6756], ["O", 0.5611, 0.7069, 0.6572], ["Pr", 0.7609, 0.5667, 0.419], ["O", 0.7464, 0.9575, 0.9515], ["Pr", 0.094, 0.4263, 0.002], ["Pr", 0.4053, 0.3052, 0.8277], ["O", 0.1056, 0.933, 0.5264], ["O", 0.0244, 0.9927, 0.868], ["O", 0.5115, 0.7045, 0.9091], ["O", 0.6852, 0.4875, 0.177], ["O", 0.6034, 0.7664, 0.149], ["O", 0.813, 0.2453, 0.6681], ["O", 0.5564, 0.2023, 0.7367], ["O", 0.351, 0.1571, 0.9723], ["Pr", 0.206, 0.5157, 0.6905], ["Pr", 0.8733, 0.8594, 0.8433], ["O", 0.4893, 0.1694, 0.1978], ["Pr", 0.623, 0.8757, 0.5522], ["Pr", 0.9148, 0.3543, 0.2596], ["Pr", 0.3768, 0.5603, 0.0047], ["O", 0.3307, 0.1204, 0.7021], ["Pr", 0.3149, 0.2536, 0.1348], ["O", 0.7484, 0.7164, 0.942], ["O", 0.3706, 0.6469, 0.2], ["O", 0.001, 0.7674, 0.0357], ["Pr", 0.1463, 0.0276, 0.71], ["O", 0.4817, 0.2096, 0.4842], ["O", 0.9398, 0.1748, 0.3857], ["Pr", 0.7576, 0.102, 0.3796], ["O", 0.2465, 0.8755, 0.7745], ["O", 0.7327, 0.5215, 0.618], ["O", 0.2962, 0.8943, 0.3089], ["Sc", 0.0255, 0.5644, 0.4286], ["O", 0.2735, 0.8419, 0.0392], ["O", 0.7852, 0.5023, 0.8679], ["Pr", 0.4105, 0.7749, 0.7479], ["O", 0.1655, 0.5871, 0.0837], ["O", 0.3092, 0.4596, 0.4693], ["Pr", 0.37, 0.9907, 0.907], ["O", 0.2556, 0.3436, 0.7115], ["O", 0.5225, 0.9605, 0.7586], ["Pr", 0.625, 0.5766, 0.8039], ["O", 0.9171, 0.5524, 0.2932], ["O", 0.4173, 0.9305, 0.5396], ["Pr", 0.7071, 0.0941, 0.7781], ["O", 0.0654, 0.5441, 0.8339]]}, "run_times": ["r²SCAN and HSE06 on the channel's crystal in our DFT code (4 atoms): 11 s on 16 vCPUs (Intel Xeon).", "melt, quench and vibrations of the glass with PET-MAD, 6 runs (95 atoms): 1,530 to 3,794 s each on 4 vCPUs (AMD EPYC).", "r²SCAN relaxation of the glass in our DFT code, 6 runs (95 atoms): 206 to 412 s each on 16 vCPUs (AMD EPYC).", "levels of the glass in our DFT code, once with HSE06 and twice with dielectric-dependent PBE0, 6 runs (95 atoms): 290 to 715 s each on 16 vCPUs (AMD EPYC, Intel Xeon).", "melt and quench of the insulator on the channel with PET-MAD, 10 runs (277 atoms): 721 to 3,593 s each on 16 vCPUs (AMD EPYC, Intel Xeon).", "r²SCAN relaxation of the stack in our DFT code, 10 runs (367 atoms): 725 to 1,431 s each on 16 vCPUs (Intel Xeon)."]}